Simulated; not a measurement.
{"formula": "ZnCoP2O7", "space_group": "P-1", "property": "Bader charges", "method": {"name": "r²SCAN+U (U = 2.3 eV on Co), with Bader's analysis of the density", "program": "our DFT code", "known_error": "In our tests on over 100 crystals, our DFT code's and VASP's mean charges of an element differed by 0.01 e in the median, and by about 0.3 e at most, in perchlorates, where our DFT code's match a calculation with all the electrons."}, "notes": ["Sites are numbered by element in the order of the structure's list, and are given only where an element's atoms differ by 0.05 e or more.", "A Bader charge is not an oxidation state: in a salt it's usually smaller, and in an alloy it also counts how the atoms share the space.", "Our own script averages the atoms' charges, and gives any maximum of the density on a bond between two like atoms of a non-metal or metalloid to those atoms.", "The remaining notes are on the crystal's structure and ground state.", "In our tests on oxides, the gap in r²SCAN with a U missed measured ones by 0.5 eV on average, and was about as often too wide as too narrow.", "r²SCAN+U can choose the wrong magnetic order, or give one to a crystal that really has none."], "caution": "The crystal's structure or ground state is in some doubt; see the notes after the results.", "structure": {"cell": {"a": 6.155, "b": 6.373, "c": 6.713, "alpha": 67.73, "beta": 78.72, "gamma": 81.14}, "sites": [["Zn", "2i", 0.0589, 0.2218, 0.2842], ["Co", "2i", 0.3471, 0.4009, 0.7302], ["P", "2i", 0.1485, 0.709, 0.2688], ["P", "2i", 0.41, 0.8584, 0.8263], ["O", "2i", -0.0085, 0.5783, 0.2172], ["O", "2i", 0.0298, 0.8687, 0.3853], ["O", "2i", 0.2751, 0.7176, 0.762], ["O", "2i", 0.2596, 0.8805, 0.046], ["O", "2i", 0.3263, 0.5426, 0.386], ["O", "2i", 0.366, 0.2669, 0.1043], ["O", "2i", 0.4241, 0.1006, 0.678]], "relaxed_in": "r²SCAN+U (U = 2.3 eV on Co)", "starting_structure": "a calculated one from the Materials Project"}, "values": {"mean_charges_e": {"Zn": 1.45, "Co": 1.5, "P": 3.88, "O": -1.53}, "charges_of_unlike_sites_e": {"O1": -1.52, "O2": -1.5, "O3": -1.51, "O4": -1.62, "O5": -1.53, "O6": -1.5, "O7": -1.53}, "mean_basin_volumes_Å3": {"Zn": 10.2, "Co": 9.3, "P": 2.8, "O": 13.4}}, "ground_state": {"method": "r²SCAN+U", "program": "our DFT code", "energy_above_hull_meV_per_atom": 18, "magnetic_order": "antiferromagnetic"}, "notes_on_the_results": {"notes": ["The remaining notes are on the crystal's structure and ground state.", "The crystal lies 18 meV per atom above another structure of this formula, one from the Materials Project in space group P2_1/c."]}, "run_times": {"this_property": ["Our DFT code, r²SCAN+U single point with Bader charges (44 atoms, 84 k-points, spin-polarised): 1.7 min on 16 vCPUs (AMD EPYC)."]}}